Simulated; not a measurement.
{"formula": "CoCu5", "space_group": "C2/m", "property": "magnetic moments under pressure", "method": {"name": "r²SCAN, from cells of slightly less and more volume with the shape and atoms relaxed, at 0 K", "program": "dft", "known_error": "In our tests of r²SCAN on three strongly magnetic metals, the net moment's fall with pressure was within 12% of the measured one in two of them, but three times too small in YFe₂, and in 29 crystals whose d ln m/d ln V was 1 or more, another meta-GGA found no magnetic order in half, and typically differed by a factor of two in the rest."}, "notes": ["The remaining notes are on the crystal's structure and ground state.", "r²SCAN puts the magnetic metals Cr, Fe and Co too low in energy beside many of their compounds, so one that has been made can seem unstable, most of all where that element is among its competing phases.", "r²SCAN can give a metal moments that are too large, or that the real one lacks, and can choose the wrong order."], "caution": "Some of these results are doubtful; see the notes after them.", "structure": {"cell": {"a": 11.047, "b": 2.511, "c": 5.084, "beta": 103.33}, "sites": [["Co", "2a", 0, 0, 0], ["Cu", "2c", 0, 0, 0.5], ["Cu", "4i", 0.3337, 0, 0.667], ["Cu", "4i", 0.3334, 0, 0.167]], "relaxed_in": "r²SCAN", "starting_structure": "a calculated one from the Alexandria database"}, "values": {"log_moment_slope_with_log_volume": 0.44, "hydrostatic_bulk_modulus_GPa": 162}, "ground_state": {"method": "r²SCAN", "program": "dft", "energy_above_hull_meV_per_atom": 85, "magnetic_order": "antiferromagnetic"}, "notes_on_the_results": {"notes": ["With 2% less and more volume (steps of 0.02 in ln V), and the shape and atoms relaxed, in the same magnetic order, the pressure changes by +3.40 and −3.07 GPa, which is a bulk modulus of 162 GPa. Each 1% of volume changes a by 0.32%, b by 0.34% and c by 0.34%, and the angles too.", "The integral of the spin density's size, which is 0.37 μB per atom, changes by −0.97% when squeezed and by +0.81% when stretched, so d ln m/d ln V is 0.44.", "Its elastic constants didn't settle whether the structure is mechanically stable, and these results are for it with its symmetry kept."]}, "run_times": {"this_property": ["r²SCAN relaxation in a fixed cell, 9 runs (12 atoms, 735 k-points, spin-polarised): from 37 s (1 step) to 1.7 min (3 steps) on 16 vCPUs, summing to 8.9 min."]}}